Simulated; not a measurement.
{"formula": "Ba6Bi3O2", "space_group": "I4/mmm", "property": "orbital make-up of the electronic states", "method": {"name": "r²SCAN+rVV10, with Löwdin's projections of the states", "program": "our DFT code", "known_error": "In our tests on 61 crystals, our DFT code and VASP agreed within 0.05 eV on a centre and 1 point on a share nine times in ten, but another choice of orbitals often changes a share by 10 to 60% of itself, and typically moves a centre by 0.1 eV, or by 0.3 for an early metal's d and 0.7 for a metal's p."}, "notes": ["Our DFT code projects the states on free atoms' orbitals, made orthogonal by Löwdin's method, and our own script averages over energy, so counts and shares are approximate.", "A shell's centre is the mean energy of the middle 80% of its filled states, over all its element's atoms, and its marks are the means around their 10% and 90% points. Its count includes its share of the bonds, so a formally empty shell has one too.", "What a shell has below the lowest energy that is counted, as in the 2s bands of N, O and F, is left out, so its count can be short.", "Energies are from the Fermi level, and states are counted down to −12 eV, or −17 for Ba 5p and Bi 6s. A shell may have gaps between its marks, so its centre is a mean and needn't be a level. Weight in a distant band can pull a mark far out, and the centre too.", "Densities of states are of both spins, and are converged to about 5%, except beside narrow peaks and in dips. Those at the Fermi level are averaged over about 0.1 eV, so beside a steep edge they take in its tail.", "The rest of the states lies in shells that aren't named, such as most elements' outer s, or in no orbital, as between the atoms. Most metals' empty p shells aren't projected on, so their neighbours' counts and shares take in part of that weight.", "The empty d shell of Ba is projected on for the shares, and not for the counts.", "The d shell of Ba is wide enough to take in part of the neighbours' states, so its weight at the Fermi level can be too high.", "These states are calculated without spin–orbit coupling, which would split Ba 5p and Bi 6p."], "caution": "The crystal's structure or ground state is in some doubt; see the notes after the results.", "values": {"filled_shells": {"Ba 5p": {"electrons_per_atom": 5.9, "centre_eV": -12.86, "lower_mark_eV": -13.4, "upper_mark_eV": -12.3}, "Bi 6s": {"electrons_per_atom": 1.8, "centre_eV": -9.26, "lower_mark_eV": -9.8, "upper_mark_eV": -9.2}, "Bi 6p": {"electrons_per_atom": 4.7, "centre_eV": -0.64, "lower_mark_eV": -1.3, "upper_mark_eV": -0.2}, "O 2p": {"electrons_per_atom": 5.3, "centre_eV": -2.24, "lower_mark_eV": -2.7, "upper_mark_eV": -1.7}}, "states_at_the_fermi_level_per_eV_per_atom": 0.54, "mean_states_per_eV_per_atom_in_ranges_from_the_fermi_level": {"−1.5 to 0 eV": 1.0, "−0.3 to 0 eV": 1.04, "0 to 0.3 eV": 0.29, "0 to 1.5 eV": 0.061}, "shares_at_the_fermi_level_percent": {"Bi 6p": 75, "Ba 5d": 19, "O 2p": 2, "the rest": 5}, "states_at_the_fermi_level_per_eV_per_atom_of_its_element": {"Ba 5d": 0.18, "Bi 6s": 0.003, "Bi 6p": 1.48, "O 2p": 0.048}}, "structure": {"cell": {"a": 5.301, "c": 28.404}, "sites": [["Ba", "4e", 0, 0, 0.3052], ["Ba", "8g", 0, 0.5, 0.0857], ["Bi", "2a", 0, 0, 0], ["Bi", "4e", 0, 0, 0.1753], ["O", "4e", 0, 0, 0.3944]], "relaxed_in": "r²SCAN+rVV10", "starting_structure": "a calculated one from the Alexandria database"}, "ground_state": {"method": "r²SCAN+rVV10", "program": "our DFT code", "energy_above_hull_meV_per_atom": 64, "magnetic_order": "none"}, "notes_on_the_results": {"notes": ["Within 1.5 eV of the Fermi level the density of states, per eV and atom and averaged over about 0.1 eV, is highest (1.64) at −0.45 eV. It stays above half of that from −1.23 to −0.08 eV. Unaveraged, it is under 0.002, as in a gap or a very light band, from about +0.39 to +1.44 eV.", "The remaining notes are on the crystal's structure and ground state.", "Spin–orbit coupling takes the ground state's density of states at the Fermi level from 0.54 to 0.36 per eV per atom. So large a change may come from a sharp peak, and is then unreliable."]}, "run_times": {"this_property": ["Our DFT code, r²SCAN+rVV10 single point with density of states, 2 runs (11 atoms, 7×7×7 k-mesh, 13×13×13 k-mesh for the density of states): 43 to 48 s each on 16 vCPUs (AMD EPYC).", "Of these, the runs added for the analysis of the shells (methods run: r²SCAN+rVV10) used 11 vCPU-minutes.", "Of these, the runs added for the analysis of the Fermi level (methods run: r²SCAN+rVV10) used 13 vCPU-minutes.", "A calculation may also rest on runs that weren't added for it."]}}